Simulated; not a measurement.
{"formula": "LaPt4In6", "space_group": "I-42m", "property": "orbital make-up of the electronic states", "method": {"name": "r²SCAN, with Löwdin's projections of the states", "program": "our DFT code", "known_error": "In our tests on 61 crystals, our DFT code and VASP agreed within 0.05 eV on a centre and 1 point on a share nine times in ten, but another choice of orbitals often changes a share by 10 to 60% of itself, and typically moves a centre by 0.1 eV, or by 0.3 for an early metal's d and 0.7 for a metal's p."}, "notes": ["Our DFT code projects the states on free atoms' orbitals, made orthogonal by Löwdin's method, and our own script averages over energy, so counts and shares are approximate.", "A shell's centre is the mean energy of the middle 80% of its filled states, over all its element's atoms, and its marks are the means around their 10% and 90% points. Its count includes its share of the bonds, so a formally empty shell has one too.", "Energies are from the Fermi level, and states are counted down to −12 eV, or −17 for La 5d, In 5s and In 5p. A shell may have gaps between its marks, so its centre is a mean and needn't be a level. Weight in a distant band can pull a mark far out, and the centre too.", "Densities of states are of both spins, and are converged to about 5%, except beside narrow peaks and in dips. Those at the Fermi level are averaged over about 0.1 eV, so beside a steep edge they take in its tail.", "The rest of the states lies in shells that aren't named, such as most elements' outer s, or in no orbital, as between the atoms. Most metals' empty p shells aren't projected on, so their neighbours' counts and shares take in part of that weight.", "The d shell of La is wide enough to take in part of the neighbours' states, so its weight in the filled states and at the Fermi level can be too high.", "The f shell of La is empty in the free atom, so its count is mixed in from other states, and its weight in the filled states and at the Fermi level depends much on the projection.", "These states are calculated without spin–orbit coupling, which would split In 5p and Pt 5d."], "structure": {"cell": {"a": 7.049, "c": 9.95}, "sites": [["La", "2a", 0, 0, 0], ["Pt", "8i", 0.1831, 0.1831, 0.4247], ["In", "4c", 0, 0.5, 0], ["In", "8i", 0.1701, 0.1701, 0.703]], "relaxed_in": "r²SCAN", "starting_structure": "a calculated one from the Alexandria database"}, "values": {"filled_shells": {"La 5d": {"electrons_per_atom": 2.0, "centre_eV": -2.76, "lower_mark_eV": -6.4, "upper_mark_eV": -0.5}, "La 4f": {"electrons_per_atom": 0.2, "centre_eV": -1.83, "lower_mark_eV": -4.3, "upper_mark_eV": -0.4}, "Pt 5d": {"electrons_per_atom": 9.0, "centre_eV": -3.55, "lower_mark_eV": -5.3, "upper_mark_eV": -2.3}, "In 5s": {"electrons_per_atom": 1.2, "centre_eV": -5.81, "lower_mark_eV": -8.4, "upper_mark_eV": -1.9}, "In 5p": {"electrons_per_atom": 2.0, "centre_eV": -3.27, "lower_mark_eV": -7.2, "upper_mark_eV": -0.6}}, "states_at_the_fermi_level_per_eV_per_atom": 0.18, "mean_states_per_eV_per_atom_in_ranges_from_the_fermi_level": {"−1.5 to 0 eV": 0.38, "−0.3 to 0 eV": 0.22, "0 to 0.3 eV": 0.19, "0 to 1.5 eV": 0.36}, "shares_at_the_fermi_level_percent": {"In 5p": 49, "Pt 5d": 26, "La 5d": 13, "In 5s": 5, "La 4f": 1, "the rest": 6}, "states_at_the_fermi_level_per_eV_per_atom_of_its_element": {"La 5d": 0.25, "La 4f": 0.021, "Pt 5d": 0.13, "In 5s": 0.016, "In 5p": 0.16}}, "ground_state": {"method": "r²SCAN", "program": "our DFT code", "energy_above_hull_meV_per_atom": 9, "magnetic_order": "none"}, "notes_on_the_results": {"notes": ["Within 1.5 eV of the Fermi level the density of states, per eV and atom and averaged over about 0.1 eV, is highest (0.65) at −0.55 eV. It stays above half of that from −0.72 to −0.33 eV. Within 1.5 eV of the Fermi level it is lowest (0.18) at the Fermi level."]}, "run_times": {"this_property": ["Our DFT code, r²SCAN single point with density of states (11 atoms, 7×7×7 k-mesh, 13×13×13 k-mesh for the density of states): 72 s on 16 vCPUs (AMD EPYC)."]}}